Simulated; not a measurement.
{"material": "amorphous SiO₂/largely crystalline HfO₂ with an oxide layer of Th, at 3.6×10¹⁴ cations/cm²", "family": "thinner and thicker dipole layers between amorphous silica and largely crystalline hafnia", "design": {"dopant": "Th", "codopant": null, "share": 50, "cations": 4}, "added_cations_1e14_per_cm2": {"Th": 3.63}, "method": "Learned potentials made this structure. NEP89 quenched the two films, and PET-MAD relaxed them, and then, with every mass set to 25 u, melted the middle of the stack at 5000 K, held it at 3200 K for 4.5 ps, cooled it to 1400 K in 9 ps and then to 100 K, and relaxed it. r²SCAN at 500 eV (PAW, Γ point, dipole correction) then relaxed it for up to 12 steps, towards 0.12 eV/Å. Atoms tagged 0 stayed where the potentials put them, and those tagged 2 moved as one body. The undoped stacks' and crystalline oxides' values were calculated beforehand in the DFT code, with the same PAW files. A threshold shift is the vacuum step of a blank, which is the same stack with a layer of HfO₂, less this stack's. The blank's layer has as many cations as this one. What HSE06 adds to the blank is taken from a blank with eight. No cell was tested for whether bonds still join the silica to the hafnia.", "check_against_measurements": "At this dose the method failed its check. With La, Al and Y, mean shifts from the blank were 0.165 V off, where predicting no shift gives 0.166, though the three came out in the measured order. From the stack with no layer, which wasn't the check's zero, they were 0.05 V off. The measured values were interpolated or scaled from other doses, and the other elements and quantities are unchecked at this one. No measured shift was compared for Th.", "limits": "There is no silicon channel, gate metal or fixed charge, and the layer was put at the interface by hand. The potentials have no explicit long-range electrostatics. PET-MAD's energies favour large dipoles more than r²SCAN's do, so it probably exaggerates differences between layers. The slab's free faces can set its gap. The melt's height is fixed by an assumed volume for each oxide, which the added thickness mostly repeats.", "note": "This is one small glass. Its step scatters from glass to glass by 0.6 to 1.2 V, depending on the layer, so only the mean of many is a prediction. A state's shares are as the DFT code divides it among the atoms, and another division would give other shares.", "zero_of_the_shifts": "The blank only adds HfO₂ to HfO₂, which should shift nothing, yet its vacuum step lies 0.21 ± 0.05 V from that of the stack with no layer, for an unknown cause. So the zero of these shifts is unsure by about that much, and those from the blank were mostly more negative than the measured ones.", "threshold_shift_of_all_cells_V": {"mean": -0.391, "standard_error": 0.071, "cells": 128, "mean_from_the_stack_with_no_layer": -0.178}, "r2SCAN": {"vacuum_step_hafnia_less_silica_eV": -1.48, "slab_gap_eV": 4.245, "highest_filled_state_shares": {"O": 0.94, "Si": 0.01, "Hf": 0.02, "Th": 0.03}, "lowest_empty_state_shares": {"O": 0.47, "Si": 0.0, "Hf": 0.49, "Th": 0.04}, "threshold_shift_V": 0.051, "largest_force_left_eV_per_angstrom": 0.098, "dopants": {"Th": {"effective_coordination_number": 5.61, "oxygen_bond_angstrom": 2.356, "share_of_its_oxygens_on_Si": 0.3, "share_of_its_oxygens_on_Hf": 0.75}}, "Si_O_Si_bridges": 43, "oxygens_on_one_Si": 10, "O_O_bonds": 0}, "structure_from_the_learned_potentials": {"cell_angstrom": [10.5, 10.5, 28.0], "elements": "O O O O O Si Si O O O O O O O Si O O Si O O O Si Si Si Si O O Si O O O Si O Si O O O O O O O Si O O O Si O Si O O Si Si O O Si O Si O O Si Si O O O Si O Si O O Si O Si O O O O Hf Hf O Hf Hf O O O O O O O O Hf O O Hf Hf O Hf O Hf Hf O O O Hf O Hf Hf O Hf O Hf O O O O Hf O Hf Hf O Hf O Hf O Hf O O O O O O O O O O O O O O O Hf Hf Hf O O O Th O Th O O O O O O Th Th", "tags": "000100001100000111100001011101001111100100100110101111101101001110011110211212212211111222212122211111211222112122121222111211122212112221212112111111111111", "positions_angstrom": [[8.595, 2.858, 5.207], [7.49, 2.323, 7.517], [4.572, 2.184, 7.802], [6.031, 1.733, 12.633], [8.938, 7.068, 8.459], [7.246, 3.088, 6.108], [4.482, 1.883, 6.212], [7.182, 4.684, 6.391], [0.027, 2.838, 19.23], [1.487, 8.389, 9.596], [0.291, 10.341, 7.872], [3.583, 8.041, 5.755], [9.866, 8.601, 6.166], [5.073, 6.066, 6.32], [10.054, 2.414, 5.809], [0.342, 3.48, 14.339], [3.612, 4.379, 9.484], [4.624, 3.074, 9.265], [9.723, 1.672, 16.596], [5.875, 2.416, 5.528], [7.478, 7.368, 6.357], [3.532, 6.531, 6.359], [8.811, 2.454, 8.44], [4.266, 9.206, 12.016], [6.568, 6.095, 6.894], [8.719, 3.618, 9.506], [3.918, 9.055, 10.442], [8.51, 1.106, 15.534], [2.935, 6.519, 7.88], [4.408, 1.923, 10.419], [10.207, 0.818, 5.471], [3.209, 9.513, 6.343], [3.525, 2.735, 12.732], [9.904, 8.865, 11.731], [2.282, 5.612, 13.546], [8.22, 2.047, 14.188], [9.014, 1.144, 9.353], [2.65, 5.409, 5.546], [6.499, 6.269, 8.515], [6.115, 3.641, 9.759], [4.184, 0.282, 5.968], [2.167, 3.931, 6.087], [0.95, 5.755, 9.484], [8.343, 9.506, 7.984], [10.048, 2.59, 7.419], [7.679, 6.752, 9.524], [3.851, 0.253, 12.412], [9.527, 10.202, 8.882], [7.909, 5.588, 10.624], [0.786, 3.398, 5.383], [4.549, 1.702, 12.021], [3.243, 6.526, 12.573], [9.705, 9.431, 10.257], [2.011, 0.367, 10.204], [1.195, 7.07, 10.406], [2.064, 4.099, 7.721], [2.647, 9.551, 9.504], [2.534, 6.56, 11.122], [1.741, 9.798, 5.747], [7.514, 4.023, 10.492], [8.673, 8.107, 7.19], [3.147, 9.31, 7.945], [10.482, 7.292, 11.492], [5.831, 9.05, 12.358], [7.105, 8.053, 12.212], [3.262, 2.797, 5.682], [2.335, 5.307, 8.792], [7.204, 7.897, 10.561], [8.53, 8.785, 12.552], [7.062, 2.79, 13.332], [7.012, 6.854, 13.288], [0.245, 10.005, 6.282], [3.944, 2.754, 22.726], [0.432, 4.558, 16.868], [7.893, 7.179, 16.221], [1.502, 2.754, 22.787], [3.372, 1.324, 18.721], [2.652, 4.503, 22.361], [9.152, 8.003, 20.772], [6.851, 5.866, 15.043], [0.063, 6.252, 21.262], [9.193, 9.758, 22.722], [0.745, 6.271, 19.181], [5.854, 6.153, 19.133], [3.418, 8.135, 12.923], [8.045, 10.255, 18.388], [2.702, 9.894, 18.664], [9.192, 2.757, 22.725], [6.751, 2.755, 22.779], [2.651, 1.003, 22.36], [6.432, 1.006, 20.961], [4.499, 0.714, 17.209], [7.898, 4.505, 22.354], [4.557, 5.93, 17.461], [1.502, 9.751, 22.785], [0.065, 2.755, 21.256], [9.154, 1.011, 20.769], [4.014, 4.353, 14.099], [6.404, 1.038, 18.161], [1.322, 1.003, 14.52], [6.155, 3.89, 14.134], [3.072, 7.423, 17.887], [2.651, 8.002, 22.362], [8.687, 5.056, 14.907], [1.343, 8.178, 18.667], [5.313, 6.255, 21.252], [6.427, 4.506, 20.963], [7.898, 8.004, 22.354], [1.95, 2.301, 17.81], [1.244, 2.57, 15.82], [3.904, 1.006, 20.775], [0.532, 3.33, 11.728], [6.751, 6.256, 22.778], [3.944, 9.758, 22.732], [9.554, 1.13, 18.626], [3.903, 8.009, 20.775], [3.987, 9.183, 17.224], [7.901, 1.006, 22.352], [1.18, 1.004, 20.971], [0.067, 9.753, 21.256], [5.516, 7.872, 17.039], [1.337, 4.388, 18.608], [6.392, 4.795, 17.047], [5.314, 2.755, 21.253], [5.138, 2.452, 19.102], [0.038, 6.912, 14.633], [5.588, 9.756, 19.038], [1.178, 4.506, 20.975], [1.504, 6.252, 22.793], [3.947, 6.255, 22.729], [0.11, 9.878, 19.141], [6.752, 9.756, 22.78], [7.833, 2.504, 18.675], [2.622, 9.234, 15.826], [9.149, 4.511, 20.77], [3.9, 4.509, 20.772], [9.193, 6.254, 22.734], [8.588, 5.905, 18.324], [1.18, 7.999, 20.973], [7.305, 4.516, 18.774], [5.313, 9.756, 21.257], [9.717, 6.196, 16.378], [0.476, 9.716, 12.571], [6.429, 8.006, 20.963], [0.138, 7.954, 17.093], [0.628, 9.188, 14.964], [7.78, 3.509, 12.027], [7.327, 8.054, 18.405], [2.968, 3.367, 15.416], [3.191, 4.705, 18.105], [7.084, 1.098, 16.292], [4.575, 5.668, 12.574], [9.144, 10.178, 15.151], [4.712, 5.778, 15.409], [10.353, 5.034, 13.121], [1.404, 1.485, 12.208]]}, "structure_after_r2SCAN": {"cell_angstrom": [10.5, 10.5, 28.0], "elements": "O O O O O Si Si O O O O O O O Si O O Si O O O Si Si Si Si O O Si O O O Si O Si O O O O O O O Si O O O Si O Si O O Si Si O O Si O Si O O Si Si O O O Si O Si O O Si O Si O O O O Hf Hf O Hf Hf O O O O O O O O Hf O O Hf Hf O Hf O Hf Hf O O O Hf O Hf Hf O Hf O Hf O O O O Hf O Hf Hf O Hf O Hf O Hf O O O O O O O O O O O O O O O Hf Hf Hf O O O Th O Th O O O O O O Th Th", "tags": "000100001100000111100001011101001111100100100110101111101101001110011110211212212211111222212122211111211222112122121222111211122212112221212112111111111111", "positions_angstrom": [[8.595, 2.858, 5.207], [7.49, 2.323, 7.517], [4.572, 2.184, 7.802], [6.074, 1.65, 12.527], [8.938, 7.068, 8.459], [7.246, 3.088, 6.108], [4.482, 1.883, 6.212], [7.182, 4.684, 6.391], [0.117, 2.784, 18.97], [1.475, 8.46, 9.585], [0.291, 10.341, 7.872], [3.583, 8.041, 5.755], [9.866, 8.601, 6.166], [5.073, 6.066, 6.32], [10.054, 2.414, 5.809], [0.495, 3.234, 13.926], [3.598, 4.346, 9.487], [4.622, 3.061, 9.25], [9.796, 1.646, 16.361], [5.875, 2.416, 5.528], [7.478, 7.368, 6.357], [3.532, 6.531, 6.359], [8.811, 2.454, 8.44], [4.274, 9.172, 11.958], [6.568, 6.095, 6.894], [8.715, 3.671, 9.436], [3.95, 9.077, 10.38], [8.615, 1.016, 15.315], [2.935, 6.519, 7.88], [4.471, 1.858, 10.35], [10.207, 0.818, 5.471], [3.209, 9.513, 6.343], [3.571, 2.698, 12.613], [9.922, 8.847, 11.69], [2.332, 5.523, 13.3], [8.318, 1.963, 13.979], [9.019, 1.15, 9.364], [2.65, 5.409, 5.546], [6.499, 6.269, 8.515], [6.107, 3.665, 9.727], [4.184, 0.282, 5.968], [2.167, 3.931, 6.087], [0.892, 5.797, 9.363], [8.343, 9.506, 7.984], [10.048, 2.59, 7.419], [7.678, 6.763, 9.508], [3.874, 0.204, 12.386], [9.527, 10.202, 8.882], [7.926, 5.605, 10.613], [0.786, 3.398, 5.383], [4.576, 1.622, 11.944], [3.286, 6.455, 12.346], [9.67, 9.394, 10.227], [2.036, 0.426, 10.161], [1.196, 7.088, 10.292], [2.064, 4.099, 7.721], [2.661, 9.598, 9.488], [2.586, 6.512, 10.882], [1.741, 9.798, 5.747], [7.511, 4.048, 10.428], [8.673, 8.107, 7.19], [3.147, 9.31, 7.945], [10.532, 7.284, 11.44], [5.825, 8.995, 12.357], [7.118, 8.035, 12.16], [3.262, 2.797, 5.682], [2.335, 5.307, 8.792], [7.192, 7.921, 10.513], [8.549, 8.753, 12.507], [7.114, 2.708, 13.195], [7.053, 6.784, 13.168], [0.245, 10.005, 6.282], [4.039, 2.695, 22.46], [0.527, 4.482, 16.587], [8.039, 7.118, 16.011], [1.597, 2.694, 22.52], [3.477, 1.267, 18.449], [2.747, 4.444, 22.095], [9.247, 7.943, 20.506], [6.954, 5.768, 14.904], [0.158, 6.193, 20.996], [9.288, 9.699, 22.456], [0.848, 6.213, 18.908], [5.958, 6.091, 18.89], [3.378, 8.056, 12.758], [8.148, 10.213, 18.143], [2.809, 9.839, 18.391], [9.287, 2.698, 22.459], [6.846, 2.696, 22.513], [2.746, 0.943, 22.094], [6.526, 0.946, 20.695], [4.615, 0.659, 16.96], [7.993, 4.445, 22.087], [4.64, 5.87, 17.246], [1.597, 9.692, 22.519], [0.16, 2.695, 20.99], [9.249, 0.952, 20.502], [4.086, 4.324, 13.905], [6.51, 0.988, 17.92], [1.476, 0.888, 14.436], [6.222, 3.816, 13.995], [3.207, 7.364, 17.662], [2.746, 7.942, 22.096], [8.812, 4.971, 14.718], [1.48, 8.127, 18.434], [5.408, 6.196, 20.986], [6.522, 4.446, 20.696], [7.993, 7.945, 22.088], [2.037, 2.232, 17.565], [1.309, 2.532, 15.59], [3.999, 0.946, 20.508], [0.589, 3.455, 11.425], [6.846, 6.196, 22.512], [4.039, 9.698, 22.466], [9.66, 1.069, 18.372], [3.998, 7.95, 20.509], [4.14, 9.116, 16.98], [7.996, 0.946, 22.086], [1.275, 0.945, 20.704], [0.162, 9.693, 20.989], [5.657, 7.791, 16.809], [1.416, 4.329, 18.347], [6.519, 4.743, 16.824], [5.409, 2.695, 20.987], [5.231, 2.4, 18.85], [0.159, 6.842, 14.413], [5.696, 9.689, 18.786], [1.273, 4.446, 20.709], [1.599, 6.193, 22.527], [4.042, 6.196, 22.463], [0.222, 9.82, 18.876], [6.847, 9.696, 22.514], [7.929, 2.45, 18.433], [2.873, 9.112, 15.531], [9.244, 4.452, 20.504], [3.995, 4.45, 20.506], [9.288, 6.195, 22.468], [8.699, 5.854, 18.118], [1.274, 7.94, 20.707], [7.426, 4.456, 18.554], [5.408, 9.696, 20.99], [9.85, 6.16, 16.138], [0.504, 9.73, 12.469], [6.524, 7.947, 20.697], [0.303, 7.914, 16.844], [0.816, 9.128, 14.77], [7.828, 3.465, 11.921], [7.446, 7.992, 18.167], [3.007, 3.392, 15.22], [3.271, 4.642, 17.869], [7.179, 1.014, 16.052], [4.639, 5.634, 12.358], [9.284, 10.105, 14.96], [4.804, 5.726, 15.215], [10.392, 4.99, 12.892], [1.365, 1.609, 12.136]]}, "run_times": ["melt and quench of 2 cells with the learned potential PET-MAD, 64 runs (156 atoms): 2,173 to 4,870 s each on 4 vCPUs (AMD EPYC, Intel Xeon).", "r²SCAN relaxation, 128 runs (156 atoms): 116 to 802 s each on 16 vCPUs (AMD EPYC, Intel Xeon).", "HSE06 single point, 4 runs (156 atoms): 356 to 681 s each on 16 vCPUs (AMD EPYC, Intel Xeon)."]}